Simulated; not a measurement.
{"formula": "La2AuGaAl6", "space_group": "P4mm", "property": "Mössbauer parameters", "of": {"nucleus": "197Au"}, "method": {"name": "r²SCAN", "program": "dft", "known_error": "Those of linear gold(I) were 11 to 38% too small, and those of square-planar gold(III) up to 1.9 mm/s off, most of all where the measured one is near zero."}, "notes": ["Spin–orbit coupling is left out, which can move the gradients at and beside Au. In our tests it moved some heavy elements' by next to nothing, and Bi's in Bi₂Se₃ by over half.", "The line was fitted to shifts from −1.47 to +2.45 mm/s, so one outside that range may be further off."], "values": {"sites": {"Au": {"isomer_shift_mm_per_s": null, "quadrupole_splitting_mm_per_s": 0.03}}}, "structure": {"cell": {"a": 4.352, "c": 10.964}, "sites": [["La", "1a", 0, 0, 0], ["La", "1b", 0.5, 0.5, 0.4956], ["Au", "1a", 0, 0, 0.6219], ["Ga", "1b", 0.5, 0.5, 0.1172], ["Al", "1a", 0, 0, 0.3924], ["Al", "1b", 0.5, 0.5, 0.8889], ["Al", "2c", 0.5, 0, 0.2505], ["Al", "2c", 0.5, 0, 0.7477]], "relaxed_in": "r²SCAN", "starting_structure": "a guess, made by putting other elements into another crystal's structure, and relaxing or resizing it with learned potentials"}, "ground_state": {"method": "r²SCAN", "program": "dft", "energy_above_hull_meV_per_atom": 0, "magnetic_order": "none"}, "notes_on_the_results": {"notes": ["The parameters are for atoms at rest. Velocities are for the γ ray of 77.3 keV. The splitting has the sign of eQVzz, for the ground level's tabulated quadrupole moment Q of +547 mb (Stone, IAEA, INDC(NDS)-0833, 2021).", "At Au the isomer shift comes out as +4.88 mm/s.", "At Au, a coarser mesh of k-points changes the quadrupole splitting by 0.02 mm/s.", "So its gradient, in 10²¹ V/m², isn't given as a value: Vzz = +0.30 along c (towards a neighbouring Al) and η = 0.", "By Löwdin's projections in the DFT code, Au's d orbitals hold 9.52 electrons, and dxy + dx²−y² − (dxz + dyz)/2 − dz² is −0.01, with z along the axis of Vzz. These counts move charge from anions to cations, so they compare only between sites with like neighbours, and to about 0.03 electron. A positive imbalance makes Vzz more positive, but uneven p orbitals, which aren't counted, often outweigh it.", "The isomer shift is against a source in Pt, from the density at the nucleus by a straight line that is fitted to the measured shifts of 12 sites. It misses those by nearly a fifth of their range, so the shift isn't given as a value."]}, "run_times": {"this_property": ["r²SCAN single point with electric field gradients (10 atoms, 1,960 k-points): 64 s on 4 vCPUs (Intel Xeon).", "r²SCAN single point with electric field gradients on a coarser k-mesh as a check (10 atoms, 968 k-points): 52 s on 4 vCPUs (Intel Xeon).", "r²SCAN single point (10 atoms, 432 k-points): 32 s on 4 vCPUs (AMD EPYC).", "Together these used 9.9 vCPU-minutes."]}}